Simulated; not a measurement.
{"material": "amorphous SiO₂/largely crystalline HfO₂ with an oxide layer of 75% Ce and 25% Dy", "family": "dipole layers between amorphous silica and largely crystalline hafnia", "design": {"dopant": "Ce", "codopant": "Dy", "share": 25}, "added_cations_1e14_per_cm2": {"Ce": 5.44, "Dy": 1.81}, "method": "Learned potentials made this structure. NEP89 quenched the two films, and PET-MAD relaxed them, and then, with every mass set to 25 u, melted the middle of the stack at 5000 K, held it at 3200 K for 4.5 ps, cooled it to 1400 K in 9 ps and then to 100 K, and relaxed it. r²SCAN in our DFT code at 500 eV (PAW, Γ point, dipole correction) then relaxed it for up to 12 steps, towards 0.12 eV/Å. Atoms tagged 0 stayed where the potentials put them, and those tagged 2 moved as one body. The undoped stacks' and crystalline oxides' values were calculated beforehand in our DFT code, with the same PAW files. A threshold shift is the vacuum step of a blank, which is the same stack with a layer of HfO₂, less this stack's. The learned potential is poor for open 4f shells, so it melted Y in place of Dy, and only the DFT relaxation tells the two apart. There Dy is trivalent, with its 4f electrons held in the core, so their levels are left out of the gap.", "check_against_measurements": "This method missed its check: for six elements, differences between mean shifts were 0.32 V off, where 0.25 was allowed and predicting no change gives 0.44. That supports a large change's direction, and not its size. The other quantities are unchecked. No measured shift was compared for Ce. Measured with Dy alone, in other stacks: about −0.25 V from a 1 nm cap, of which an unknown share reached the interface (Van Elshocht et al., Journal of Vacuum Science and Technology B 27, 209, 2009).", "limits": "There is no silicon channel, gate metal or fixed charge, and the layer was put at the interface by hand. The potentials have no explicit long-range electrostatics. PET-MAD's energies favour large dipoles more than r²SCAN's do, so it probably exaggerates differences between layers. The slab's free faces can set its gap. The melt's height is fixed by an assumed volume for each oxide, which the added thickness mostly repeats.", "note": "This is one small glass. Its step scatters from glass to glass by 0.6 to 1.2 V, depending on the layer, so only the mean of many is a prediction. A state's shares are as our DFT code divides it among the atoms, and another division would give other shares.", "caution": "Some of these results are doubtful; see the notes after them.", "zero_of_the_shifts": "The blank only adds HfO₂ to HfO₂, which should shift nothing, yet its vacuum step lies 0.26 ± 0.05 V from that of the stack with no layer, for an unknown cause. So the zero of these shifts is unsure by about that much, and those from the blank were mostly more negative than the measured ones.", "threshold_shift_of_all_cells_V": {"mean": -0.391, "standard_error": 0.057, "cells": 126, "mean_from_the_stack_with_no_layer": -0.13}, "r2SCAN": {"vacuum_step_hafnia_less_silica_eV": -0.861, "slab_gap_eV": 1.502, "highest_filled_state_shares": {"O": 0.76, "Si": 0.0, "Hf": 0.01, "Dy": 0.01, "Ce": 0.22}, "lowest_empty_state_shares": {"O": 0.03, "Si": 0.0, "Hf": 0.0, "Dy": 0.0, "Ce": 0.97}, "threshold_shift_V": -0.732, "largest_force_left_eV_per_angstrom": 0.746, "dopants": {"Ce": {"effective_coordination_number": 5.15, "oxygen_bond_angstrom": 2.22, "share_of_its_oxygens_on_Si": 0.2, "share_of_its_oxygens_on_Hf": 0.6}, "Dy": {"effective_coordination_number": 5.64, "oxygen_bond_angstrom": 2.282, "share_of_its_oxygens_on_Si": 0.09, "share_of_its_oxygens_on_Hf": 0.55}}, "Si_O_Si_bridges": 46, "oxygens_on_one_Si": 5, "O_O_bonds": 0}, "structure_from_the_learned_potentials": {"cell_angstrom": [10.5, 10.5, 29.0], "elements": "O O O Si O O Si O O Si Si Si O O Si Si O Si O Si O Si Si Si O O Si O Si O O O Si Si O O Si O O Si O O Si O O O O O O O O O O Si O Si Si O O Si O O O O O O O O Si O O O O O O O Hf Hf Hf Hf Hf Hf O Hf O Hf O O O O Hf O Hf O O O Hf O O Hf O O O O O O Hf Hf O O O O Hf Hf O O O O O O O O O O Hf O O O O O Hf Hf Hf Hf O Hf O Hf O O O O O Hf Dy O Dy Ce Ce O Ce O Ce O O O O O Ce O O O O O Ce O O", "tags": "10010000100000111011110111110010001010000100001011110011000110000111010121122221211111121222112222112211111121212121211121222121221122221212122111111111111111111111111", "positions_angstrom": [[0.913, 8.092, 11.619], [1.394, 6.51, 7.375], [8.62, 4.161, 5.117], [0.601, 6.64, 10.909], [8.257, 10.079, 8.657], [5.277, 7.773, 5.589], [3.845, 8.242, 6.157], [9.301, 0.424, 6.555], [5.121, 8.344, 10.099], [4.896, 7.31, 8.868], [1.675, 0.043, 8.743], [8.517, 4.153, 8.245], [9.757, 8.275, 7.289], [2.667, 0.768, 7.706], [8.519, 10.042, 10.317], [7.0, 2.27, 11.039], [5.61, 2.152, 11.964], [6.628, 7.547, 6.443], [6.217, 8.242, 12.59], [2.256, 1.164, 13.505], [4.029, 2.16, 9.87], [7.723, 7.692, 12.303], [4.367, 3.67, 6.16], [4.827, 8.296, 11.712], [10.049, 10.238, 10.835], [9.993, 5.627, 11.661], [8.47, 5.001, 11.218], [1.639, 7.639, 14.86], [2.022, 5.938, 5.992], [6.277, 7.185, 8.01], [8.146, 8.608, 10.995], [3.202, 4.806, 6.025], [3.911, 0.792, 6.695], [8.727, 9.536, 7.206], [6.508, 2.634, 9.521], [3.847, 7.892, 7.761], [0.984, 9.74, 11.421], [3.892, 2.138, 5.737], [4.679, 3.568, 7.749], [0.535, 7.675, 8.095], [0.061, 2.708, 6.286], [7.982, 3.465, 11.606], [7.195, 4.681, 5.788], [7.486, 8.92, 6.375], [1.434, 8.998, 8.339], [0.747, 5.16, 5.275], [0.588, 1.602, 17.421], [3.81, 9.864, 5.914], [0.007, 7.016, 9.469], [7.671, 0.788, 10.987], [8.606, 7.728, 13.65], [4.291, 5.959, 9.525], [7.202, 4.192, 7.325], [10.064, 4.243, 5.937], [7.485, 6.148, 11.77], [3.582, 5.7, 10.976], [5.148, 2.332, 8.678], [7.341, 6.294, 5.726], [0.371, 0.977, 8.542], [4.09, 2.637, 11.424], [2.033, 10.368, 10.324], [2.702, 7.331, 5.403], [9.688, 4.899, 7.388], [8.979, 2.593, 8.362], [5.714, 4.137, 5.31], [1.965, 5.774, 10.846], [4.052, 4.262, 11.506], [8.413, 4.961, 9.614], [9.943, 1.676, 7.41], [4.043, 6.879, 11.99], [5.21, 1.019, 7.691], [4.179, 9.592, 12.329], [9.84, 0.92, 23.883], [5.624, 8.597, 15.372], [7.823, 7.088, 17.938], [1.091, 3.314, 21.867], [2.843, 4.731, 22.348], [1.091, 2.068, 23.455], [8.097, 7.313, 23.458], [9.681, 6.056, 17.931], [6.343, 4.732, 22.347], [8.194, 3.139, 19.737], [1.453, 4.129, 18.087], [8.013, 8.332, 19.738], [8.001, 1.796, 18.015], [1.116, 3.126, 16.132], [7.889, 9.685, 18.169], [8.102, 8.562, 21.875], [6.159, 2.525, 15.294], [1.092, 5.841, 22.068], [9.844, 9.977, 22.361], [1.094, 8.563, 21.875], [1.043, 3.131, 19.767], [9.727, 9.722, 20.15], [9.847, 8.609, 23.837], [2.842, 8.611, 23.831], [8.092, 2.066, 23.453], [2.84, 3.364, 23.823], [8.096, 4.555, 18.256], [6.302, 5.738, 18.489], [9.841, 3.362, 23.828], [4.592, 0.593, 22.064], [9.538, 10.07, 16.26], [6.366, 9.741, 20.272], [2.816, 9.68, 20.129], [10.004, 4.486, 16.493], [4.536, 8.364, 19.741], [2.821, 5.672, 18.494], [4.594, 5.845, 22.06], [9.73, 7.202, 19.7], [6.34, 3.362, 23.819], [2.825, 4.466, 20.243], [2.84, 9.979, 22.357], [6.38, 0.564, 18.682], [2.847, 6.168, 23.876], [6.368, 4.478, 20.177], [8.094, 0.589, 22.069], [9.896, 1.896, 19.758], [2.785, 1.964, 19.709], [2.926, 2.405, 16.535], [2.842, 0.923, 23.879], [4.911, 1.853, 18.068], [1.09, 0.591, 22.07], [4.59, 3.319, 21.864], [6.342, 9.98, 22.356], [6.295, 5.017, 16.441], [6.344, 6.169, 23.875], [8.607, 4.564, 14.306], [8.098, 3.314, 21.867], [8.095, 5.842, 22.064], [9.7, 0.366, 18.314], [4.613, 3.034, 19.8], [4.591, 2.069, 23.449], [4.595, 7.315, 23.454], [9.843, 6.167, 23.88], [9.844, 4.728, 22.352], [9.898, 4.416, 20.184], [1.094, 7.314, 23.459], [6.418, 1.957, 20.126], [6.345, 8.611, 23.828], [4.545, 7.029, 18.057], [4.593, 8.567, 21.872], [6.34, 0.922, 23.877], [1.062, 8.278, 19.709], [3.792, 7.605, 15.938], [3.578, 0.754, 14.335], [7.848, 8.562, 15.842], [5.562, 10.437, 13.978], [4.545, 3.664, 16.148], [7.411, 10.375, 14.533], [10.367, 5.885, 14.489], [0.887, 9.609, 18.189], [7.934, 3.544, 15.942], [6.282, 7.2, 19.969], [4.792, 9.768, 18.277], [1.134, 6.807, 18.128], [4.589, 4.437, 18.37], [1.161, 1.721, 14.565], [2.895, 0.493, 18.045], [2.833, 7.179, 19.941], [1.389, 10.368, 12.87], [3.265, 5.459, 16.383], [2.811, 9.512, 16.413], [9.678, 7.163, 16.192], [0.835, 9.4, 15.543], [1.29, 4.468, 14.567], [2.836, 2.096, 12.279]]}, "structure_after_r2SCAN": {"cell_angstrom": [10.5, 10.5, 29.0], "elements": "O O O Si O O Si O O Si Si Si O O Si Si O Si O Si O Si Si Si O O Si O Si O O O Si Si O O Si O O Si O O Si O O O O O O O O O O Si O Si Si O O Si O O O O O O O O Si O O O O O O O Hf Hf Hf Hf Hf Hf O Hf O Hf O O O O Hf O Hf O O O Hf O O Hf O O O O O O Hf Hf O O O O Hf Hf O O O O O O O O O O Hf O O O O O Hf Hf Hf Hf O Hf O Hf O O O O O Hf Dy O Dy Ce Ce O Ce O Ce O O O O O Ce O O O O O Ce O O", "tags": "10010000100000111011110111110010001010000100001011110011000110000111010121122221211111121222112222112211111121212121211121222121221122221212122111111111111111111111111", "positions_angstrom": [[0.943, 8.044, 11.53], [1.394, 6.51, 7.375], [8.62, 4.161, 5.117], [0.644, 6.61, 10.777], [8.257, 10.079, 8.657], [5.277, 7.773, 5.589], [3.845, 8.242, 6.157], [9.301, 0.424, 6.555], [4.978, 8.353, 10.116], [4.896, 7.31, 8.868], [1.675, 0.043, 8.743], [8.517, 4.153, 8.245], [9.757, 8.275, 7.289], [2.667, 0.768, 7.706], [8.5, 9.959, 10.277], [6.955, 2.1, 10.975], [5.52, 2.0, 11.849], [6.628, 7.547, 6.443], [6.228, 8.218, 12.472], [2.186, 1.139, 13.439], [3.96, 2.179, 9.795], [7.679, 7.603, 12.049], [4.367, 3.67, 6.16], [4.78, 8.242, 11.735], [10.003, 10.176, 10.868], [10.068, 5.656, 11.534], [8.477, 4.817, 11.469], [1.677, 7.545, 14.241], [2.022, 5.938, 5.992], [6.277, 7.185, 8.01], [8.102, 8.471, 10.741], [3.202, 4.806, 6.025], [3.911, 0.792, 6.695], [8.727, 9.536, 7.206], [6.508, 2.544, 9.483], [3.847, 7.892, 7.761], [0.962, 9.693, 11.401], [3.892, 2.138, 5.737], [4.679, 3.568, 7.749], [0.535, 7.675, 8.095], [0.061, 2.708, 6.286], [7.907, 3.208, 11.59], [7.195, 4.681, 5.788], [7.486, 8.92, 6.375], [1.434, 8.998, 8.339], [0.747, 5.16, 5.275], [0.589, 2.098, 17.147], [3.81, 9.864, 5.914], [-0.045, 6.996, 9.404], [7.551, 0.599, 10.974], [8.65, 7.792, 13.322], [4.379, 5.926, 9.541], [7.202, 4.192, 7.325], [10.064, 4.243, 5.937], [7.402, 6.076, 11.579], [3.621, 5.654, 10.958], [5.148, 2.332, 8.678], [7.341, 6.294, 5.726], [0.371, 0.977, 8.542], [4.035, 2.588, 11.349], [2.006, 10.367, 10.33], [2.702, 7.331, 5.403], [9.688, 4.899, 7.388], [8.979, 2.593, 8.362], [5.714, 4.137, 5.31], [2.025, 5.774, 10.71], [4.038, 4.204, 11.536], [8.499, 4.721, 9.764], [9.943, 1.676, 7.41], [4.064, 6.784, 12.05], [5.21, 1.019, 7.691], [4.068, 9.429, 12.496], [9.774, 1.211, 23.145], [5.758, 8.999, 15.111], [7.864, 7.288, 17.309], [1.025, 3.604, 21.129], [2.777, 5.021, 21.61], [1.025, 2.359, 22.717], [8.031, 7.603, 22.72], [9.798, 6.161, 17.464], [6.277, 5.022, 21.61], [8.07, 3.419, 18.999], [1.07, 4.741, 17.434], [7.989, 8.573, 19.028], [7.993, 2.043, 17.338], [0.97, 3.395, 15.547], [7.842, 9.933, 17.492], [8.036, 8.853, 21.138], [6.072, 2.858, 14.586], [1.026, 6.132, 21.33], [9.778, 10.267, 21.623], [1.028, 8.853, 21.137], [0.961, 3.376, 18.993], [9.672, 10.0, 19.438], [9.781, 8.9, 23.1], [2.776, 8.902, 23.093], [8.026, 2.356, 22.715], [2.774, 3.654, 23.085], [7.984, 4.763, 17.447], [6.27, 6.031, 17.766], [9.775, 3.652, 23.09], [4.526, 0.883, 21.326], [9.636, 10.343, 15.757], [6.317, 10.005, 19.548], [2.8, 9.968, 19.42], [9.809, 4.67, 15.644], [4.524, 8.664, 19.008], [2.797, 6.03, 17.791], [4.528, 6.136, 21.322], [9.773, 7.487, 19.017], [6.274, 3.653, 23.081], [2.744, 4.741, 19.459], [2.774, 10.27, 21.619], [6.35, 0.841, 17.975], [2.781, 6.459, 23.138], [6.318, 4.77, 19.441], [8.028, 0.88, 21.331], [9.753, 2.218, 19.256], [2.745, 2.253, 18.962], [2.796, 2.962, 16.159], [2.776, 1.213, 23.141], [4.9, 2.147, 17.306], [1.024, 0.881, 21.332], [4.524, 3.609, 21.127], [6.276, 10.27, 21.619], [6.184, 5.394, 15.602], [6.278, 6.459, 23.138], [8.71, 4.732, 13.225], [8.032, 3.604, 21.129], [8.029, 6.132, 21.326], [9.655, 0.706, 17.712], [4.542, 3.321, 19.046], [4.525, 2.359, 22.711], [4.529, 7.606, 22.717], [9.777, 6.457, 23.143], [9.778, 5.019, 21.615], [9.778, 4.78, 19.355], [1.028, 7.604, 22.721], [6.336, 2.236, 19.412], [6.279, 8.901, 23.09], [4.541, 7.318, 17.341], [4.527, 8.858, 21.134], [6.274, 1.213, 23.139], [1.098, 8.626, 19.034], [3.92, 7.789, 15.077], [3.458, 0.905, 14.417], [7.946, 8.862, 15.368], [5.575, 10.73, 13.772], [4.373, 4.031, 15.379], [7.457, 10.725, 14.136], [10.49, 6.114, 13.894], [0.924, 10.059, 17.598], [7.785, 3.95, 15.099], [6.242, 7.471, 19.254], [4.756, 10.109, 17.585], [1.165, 7.3, 17.384], [4.546, 4.742, 17.628], [1.013, 1.816, 14.298], [2.918, 0.8, 17.262], [2.83, 7.457, 19.263], [1.378, 10.289, 12.864], [3.216, 5.795, 15.731], [2.822, 9.364, 16.002], [9.785, 7.372, 15.649], [0.81, 9.087, 15.395], [1.394, 4.57, 14.006], [2.811, 1.997, 12.191]]}, "notes_on_the_results": {"known_limit": "Where our DFT code holds a lanthanide's 4f shell in the core, it uses pslibrary's PAW files with an added f projector. That projector was set by agreement with VASP, so a repeat in VASP isn't wholly independent. "}, "run_times": ["melt and quench of 2 cells with the learned potential PET-MAD, 64 runs (167 atoms): 2,269 to 6,037 s each on 4 vCPUs (AMD EPYC, Intel Xeon).", "r²SCAN relaxation in our DFT code, 127 runs (167 atoms): 453 to 4,989 s each on 16 vCPUs (AMD EPYC, Intel Xeon).", "HSE06 single point in our DFT code, 4 runs (167 atoms): 740 to 1,771 s each on 16 vCPUs (Intel Xeon).", "r²SCAN relaxation in our DFT code, with no result as it passed its time limit: 21,604 s on 16 vCPUs (Intel Xeon)."]}